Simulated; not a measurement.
{"formula": "Fe3Co8Ga5", "space_group": "R-3m", "property": "magnetic moments under pressure", "method": {"name": "r²SCAN, from cells of slightly less and more volume with the shape and atoms relaxed, at 0 K", "program": "dft", "known_error": "In our tests of r²SCAN on three strongly magnetic metals, the net moment's fall with pressure was within 12% of the measured one in two of them, but three times too small in YFe₂, and in 29 crystals whose d ln m/d ln V was 1 or more, another meta-GGA found no magnetic order in half, and typically differed by a factor of two in the rest."}, "notes": ["The remaining notes are on the crystal's structure and ground state.", "r²SCAN puts the magnetic metals Cr, Fe and Co too low in energy beside many of their compounds, so one that has been made can seem unstable, most of all where that element is among its competing phases.", "r²SCAN can give a metal moments that are too large, or that the real one lacks, and can choose the wrong order."], "structure": {"cell": {"a": 4.021, "c": 39.486}, "sites": [["Fe", "3a", 0, 0, 0], ["Fe", "6c", 0, 0, 0.2506], ["Co", "6c", 0, 0, 0.0622], ["Co", "6c", 0, 0, 0.1872], ["Co", "6c", 0, 0, 0.3125], ["Co", "6c", 0, 0, 0.4372], ["Ga", "3b", 0, 0, 0.5], ["Ga", "6c", 0, 0, 0.1234], ["Ga", "6c", 0, 0, 0.3748]], "relaxed_in": "r²SCAN", "starting_structure": "a guess, made by putting other elements into another crystal's structure, and relaxing or resizing it with learned potentials"}, "values": {"log_moment_slope_with_log_volume": 0.81, "hydrostatic_bulk_modulus_GPa": 190}, "ground_state": {"method": "r²SCAN", "program": "dft", "energy_above_hull_meV_per_atom": 7, "magnetic_order": "antiferromagnetic"}, "notes_on_the_results": {"notes": ["With 2% less and more volume (steps of 0.02 in ln V), and the shape and atoms relaxed, in the same magnetic order, the pressure changes by +3.99 and −3.60 GPa, which is a bulk modulus of 190 GPa. Each 1% of volume changes a by 0.33% and c by 0.34%.", "The integral of the spin density's size, which is 1.29 μB per atom, changes by −1.58% when squeezed and by +1.64% when stretched, so d ln m/d ln V is 0.81."]}, "run_times": {"this_property": ["r²SCAN relaxation in a fixed cell, 5 runs (32 atoms, 361 k-points, spin-polarised): from 53 s (1 step) to 88 s (3 steps) on 16 vCPUs (AMD EPYC), summing to 6.2 min."]}}